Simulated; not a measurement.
{"formula": "Ba2Mn2F11", "space_group": "P3_2", "property": "effective masses", "method": {"name": "r²SCAN+U without spin–orbit coupling or phonons, as the bare bands' conductivity masses, averaged over each edge's carriers at 300 K", "program": "The DFT code and BoltzTraP2 26.3.1"}, "notes": ["A carrier's mass is the harmonic mean over directions.", "The distance to the next band is the least at one k-point, among the states within 0.1 eV of the edge.", "A density-of-states mass is that of one band with both spins which would hold as many carriers.", "The moments are held in their order, which a real crystal may have lost at 300 K. Another order, even of nearly the same energy, can halve or double a heavy mass.", "Values are capped at 50 mₑ. A heavier mass is only rough, and the interpolation's noise can make it far too light.", "These masses can depend strongly on the U, and with the same U two codes differed by a quarter in one of our tests. Real carriers in such a crystal may hop as small polarons, which are left out.", "The remaining notes are on the crystal's structure and ground state.", "In our tests on five chlorides and bromides, the gap in r²SCAN with a U was up to 1.5 eV too narrow. We have tested no fluoride, whose gap may be several eV too narrow.", "r²SCAN+U can choose the wrong magnetic order, or give one to a crystal that really has none."], "caution": "Some of these results are doubtful; see the notes after them.", "values": {"electron_mass_mₑ": 7.3, "electron_masses_by_direction_mₑ": {"in the ab plane": "over 50", "along c": 2.5}, "electron_density_of_states_mass_mₑ": 6.5, "effective_density_of_conduction_states_at_300_K_per_cm3": 4.2e+20, "conduction_bottom_at": "Γ", "distance_to_the_next_conduction_band_of_its_spin_eV": 0.0, "distance_to_the_conduction_bottom_of_the_other_spin_eV": 1.2, "hole_mass_mₑ": 35, "hole_masses_by_direction_mₑ": {"in the ab plane": "over 50", "along c": 15}, "hole_density_of_states_mass_mₑ": 8.4, "effective_density_of_valence_states_at_300_K_per_cm3": 6.1e+20, "valence_top_at": "Γ", "distance_to_the_next_valence_band_of_its_spin_eV": 0.0, "distance_to_the_valence_top_of_the_other_spin_eV": 0.67}, "structure": {"cell": {"a": 7.483, "c": 13.639}, "sites": [["Ba", "3a", 0.033, 0.1824, 0], ["Ba", "3a", 0.0818, 0.4765, 0.5084], ["Mn", "3a", 0.133, 0.7345, 0.092], ["Mn", "3a", 0.4445, 0.1606, 0.5871], ["F", "3a", 0.053, 0.25, 0.6619], ["F", "3a", -0.0123, 0.757, 0.505], ["F", "3a", 0.0238, 0.2505, 0.328], ["F", "3a", 0.2194, 0.1723, 0.8274], ["F", "3a", 0.1518, 0.4783, 0.8596], ["F", "3a", 0.3074, 0.6683, 0.0285], ["F", "3a", 0.4748, 0.368, 0.6718], ["F", "3a", 0.2853, 0.2142, 0.5056], ["F", "3a", 0.5476, 0.5894, 0.834], ["F", "3a", 0.5999, 0.0959, 0.6646], ["F", "3a", 0.6573, 0.3283, 0.1912]], "relaxed_in": "r²SCAN+U (U = 1.7 eV on Mn)", "starting_structure": "a calculated one from the Materials Project"}, "ground_state": {"method": "r²SCAN+U", "program": "dft", "energy_above_hull_meV_per_atom": 67, "magnetic_order": "ferromagnetic", "kind_of_order_is_decided_in_this_method": false}, "notes_on_the_results": {"notes": ["Electrons, whose edge lies at Γ: 150 mₑ in the ab plane and 2.53 along c, with a harmonic mean of 7.34. Their density-of-states mass, that of one band with both spins which would hold as many carriers as all their valleys do, is 6.50 mₑ. At the edge's own wavevector, the next band of its spin lies 0.27 eV higher. Among the states within 0.1 eV of the edge, that vertical distance falls to zero. The other spin's edge lies about 1.20 eV higher.", "Holes, whose edge lies at Γ: 92 mₑ in the ab plane and 15.3 along c, with a harmonic mean of 34.5. Their density-of-states mass, that of one band with both spins which would hold as many carriers as all their valleys do, is 8.36 mₑ. At the edge's own wavevector, the next band of its spin lies 0.11 eV lower. Among the states within 0.1 eV of the edge, that vertical distance falls to zero. The other spin's edge lies about 0.67 eV lower.", "The gap of these bands, 1.43 eV, is well under HSE06's, 2.84, but HSE06 can overstate the gaps of such compounds, so either may be the nearer.", "The remaining notes are on the crystal's structure and ground state.", "The crystal's relaxation moved far from the starting structure.", "The magnetic order is undecided, since the lowest states are too close to rank with confidence."], "on_the_method": {"known_error": "We have no test on magnets or on bands as narrow as its electrons' and holes', whose masses depend strongly on the functional and the U, and whose real carriers often hop as small polarons."}}, "run_times": {"this_property": ["r²SCAN+U single point with band energies, 7 runs (45 atoms, 72 k-points, spin-polarised): from 61 s (bands at 20 k-points) to 4.4 min (bands at 160 k-points) on 16 vCPUs (AMD EPYC), summing to 24 min.", "BoltzTraP2, band interpolation and Boltzmann transport (45 atoms, 6 bands, 378 irreducible k-points): 3 s on 4 vCPUs (Intel Xeon).", "Together these used 6.4 vCPU-hours."]}}